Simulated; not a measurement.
{"formula": "Zr5Pb3O", "space_group": "P6_3/mcm", "property": "plasma frequency and Fermi velocity", "method": {"name": "r²SCAN", "program": "The DFT code and BoltzTraP2 26.3.1", "known_error": "In our tests on 28 metals, its plasma frequencies missed the measured ones by 13% in the median and were mostly too high, most of all in the magnets Fe and FeSn, at 1.7 and 2.6 times the measured."}, "notes": ["BoltzTraP2 interpolated the bands from 144 irreducible k-points. The sums over the Fermi surface are at 300 K, without spin–orbit coupling. The plasma frequency is Drude's, unscreened. All electrons are taken to have one mean free path λ, which isn't calculated. Correlations that make electrons heavier are left out."], "structure": {"cell": {"a": 8.554, "c": 5.826}, "sites": [["Zr", "4d", "1/3", "2/3", 0], ["Zr", "6g", 0.2262, 0, 0.25], ["Pb", "6g", 0.5989, 0, 0.25], ["O", "2b", 0, 0, 0]], "relaxed_in": "r²SCAN", "starting_structure": "a calculated one from the Open Quantum Materials Database"}, "values": {"plasma_frequency_eV": 2.74, "rms_fermi_velocity_1e5_m_per_s": 3.01, "resistivity_times_mean_free_path_1e-16_ohm_m2": 23.2, "lowest_plasma_frequency_eV": 1.87, "highest_plasma_frequency_eV": 3.94, "resistivity_times_mean_free_path_along_best_axis_1e-16_ohm_m2": 13.4, "resistivity_times_mean_free_path_along_worst_axis_1e-16_ohm_m2": 36.7}, "ground_state": {"method": "r²SCAN", "program": "dft", "energy_above_hull_meV_per_atom": 39, "magnetic_order": "none"}, "notes_on_the_results": {"notes": ["The plasma frequency is 1.87 eV in the ab plane and 3.94 along c, with a root mean square of 2.74. On their own k-mesh, these sums have 0.65 states per eV and atom at the Fermi level.", "The resistivity times λ is 36.7 × 10⁻¹⁶ Ω m² in the ab plane and 13.4 along c, with a harmonic mean of 23.2."]}, "run_times": {"this_property": ["r²SCAN single point with band energies, 5 runs (18 atoms, 175 k-points): from 11 s (bands at 35 k-points) to 36 s (bands at 320 k-points) on 16 vCPUs (AMD EPYC), summing to 2.0 min.", "BoltzTraP2, band interpolation and Boltzmann transport, 3 runs (18 atoms): from 3 s (11 bands, 35 irreducible k-points) to 4 s (11 bands, 144 irreducible k-points) on 4 vCPUs, summing to 10 s.", "Together these used 32 vCPU-minutes."]}}